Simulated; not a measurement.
{"fragment": "CHOH", "formula": "CH2O", "covered_by": "acac*, 2 in the cell, or 1.3 a nm²", "abbreviations": {"acac": "acetylacetonate, C5H7O2"}, "face": "Rh(111)", "about": "Part of a network of reactions for the thermal atomic layer deposition of Rh on itself. The slab was cut from the crystal at rev-vdW-DF2's lattice (a = 3.811 Å), and is 6.6 Å thick, with its lowest 50% of atoms held. In rev-vdW-DF2's tests of this slab with Cl, CO and an adatom, a finer k-mesh than the energies' moved an energy of adsorption by up to 0.01 eV (0.6%), a wider cell (where the site was the same) by 0.04 eV (2.1%), and more held layers by 0.06 eV (3.0%), where the percentages are of those energies' mean size. The clean slab has no moment in rev-vdW-DF2, but r²SCAN+rVV10 has a magnetic state that is 3 meV an atom lower, which isn't used.", "method": "Plane-wave PAW DFT in our DFT code. rev-vdW-DF2 made the structures and vibrations, from starts that learned potentials proposed, and r²SCAN+rVV10, optB88-vdW and RPBE are single points on those structures. optB88-vdW is close kin to rev-vdW-DF2, so their agreement shows little. RPBE has no dispersion, so it binds large fragments too weakly, to the slab and to each other. A star marks what is adsorbed. Energies are electronic, with no zero-point energy unless they say so. PET-MAD ran with D3 dispersion. The slab is Rh100, with its lowest 50 atoms held, in a cell of 1.57 nm² by 25 Å, with a dipole correction. Its k-mesh is 2×2 shifted for structures and 3×3 for energies, which are extrapolated from a Gaussian smearing of 0.2 eV. Each energy had a search for lower electronic states. rev-vdW-DF2's also tested for a magnet, and the other methods have spin only where it found one. In a bond or a structure the slab's atoms are marked (s) and the layer's (l), and z is from the slab's highest atom under the layer alone. Atoms count as bonded within 1.22 times the sum of their covalent radii plus 0.1 Å, and hollows of different stacking aren't told apart. Wavenumbers are with the slab held still, so by the reduced mass the stretch of a bond to one of its atoms is too low, by up to about half where that atom is much the lighter. The layer is held still too, so the stretch of a heavy atom's bond to one of its light atoms can be several times too low. The layer's copies are spectators, and whatever the equation names is added to them. Every structure has that same count, which stay whole on the slab but are arranged anew, and its energy is taken against the layer alone, as its own search arranged it, which needn't be the lowest way. What is added can squeeze the spectators into the rest of a small cell, which can cost more than on a wide face at this coverage. Only a metal atom that is added, bare or in a complex, may bond to spectators, and not if one of its ligands is their like. Any other bond to one counts as another species, and so as another step. Whether such a layer would form, or last at a process's temperature, isn't tested here.", "the_layer_alone_in_rev-vdW-DF2": {"copies_by_their_bonds": {"C to 1 Rh (×3); O to 1 Rh; O to 2 Rh": 2}}, "known_errors": ["Against 9 binding energies of H, O and small molecules on Ru, Rh and Ir, derived from measurements, the mean absolute error was 0.33 eV (29% of the mean size) in rev-vdW-DF2, 0.49 (43%) in r²SCAN+rVV10, 0.33 (29%) in optB88-vdW and 0.29 (25%) in RPBE. In rev-vdW-DF2, all of them were too strong. RPBE's error is mostly that of NH₃ and two alkanes, which it binds too weakly or not at all. In rev-vdW-DF2, 7 differences between them of over 0.2 eV (0.61 on average) were 25% off, and 100% had the right sign. So rev-vdW-DF2 missed our pass mark (0.2 eV and 25%, with differences under 50% off and 85% right in sign). Trends between faces are barely tested. No measured case had a halogen, a precursor or a large ligand, or was on Mo or a compound.", "That check is of clean faces. Among spectators only two values were checked, water's binding among O on Ru and CO's barrier to burning among O on Rh (with 0.44 of a layer, against the measured 0.5), and the mean absolute error was 0.18 eV (20% of the mean size) in rev-vdW-DF2, 0.33 (37%) in r²SCAN+rVV10, 0.18 (21%) in optB88-vdW and 0.27 (30%) in RPBE. These are too few for a pass.", "A lower arrangement may exist. A fragment that is no step's reactant has seldom had such a start.", "Of 161 random states and tops on covered faces, a search twice as long from another seed found one lower by over 0.1 eV for 29 (18%), by 1.12 eV at most, and only a higher one for 25. It found one for 1 of the 2 that had none.", "In 14 random cases with no spin in the narrower cells, VASP's r²SCAN+rVV10 gave the saddles' heights over their two ends within 0.008 eV of this program's on average (1.0% of their mean size), and 0.04 eV at worst."], "search": "The learned potential PET-MAD relaxed 73 starts, and then 32 changes to the lowest. Some were set aside, as it bonded to a spectator (4 starts); it broke up (1 start). Another learned potential relaxed the lowest again. DFT relaxed 4 of the proposed structures.", "reaction": "CH4(g) + H2O(g) → CHOH* + 2 H2(g)", "its_energy_eV": {"covered": {"rev-vdW-DF2": 0.93, "r²SCAN+rVV10": 0.97, "optB88-vdW": 0.96, "RPBE": 1.83, "range": "0.90 eV, 77% of their mean size (0.04 eV without RPBE)", "signs": "agree"}, "clean": {"rev-vdW-DF2": 1.21, "r²SCAN+rVV10": 1.27, "optB88-vdW": 1.21, "RPBE": 1.91}}, "rise_from_the_clean_face_eV": {"rev-vdW-DF2": -0.28, "r²SCAN+rVV10": -0.3, "optB88-vdW": -0.25, "RPBE": -0.08, "range": "0.22 eV, 97% of their mean size (0.05 eV without RPBE)", "signs": "agree"}, "in_rev-vdW-DF2": {"bonded": "C to 3 Rh; H to 1 Rh", "bonded_on_the_clean_face": "C to 2 Rh", "bonds_to_the_slab_Å": {"C1–Rh(s)": [2.04, 2.06, 2.46], "H2–Rh(s)": [1.97]}, "own_bonds_Å": {"C1–H2": 1.16, "C1–O3": 1.34, "O3–H4": 1.02}, "bader_charge_e": -0.08, "bader_charges_e": {"C1": 0.4, "H2": -0.0, "O3": -1.1, "H4": 0.62}, "work_function_eV": {"the_layer_alone": 4.63, "with_it": 4.62}, "wavenumbers_cm-1": "147 168 310 327 453 632 904 1158 1282 1433 2268 2741", "to_the_nearest_spectators_Å": ["H4–O(l) 1.59", "H2–H(l) 2.25"], "structure_Å": "C1 0.00 0.00 1.38; H2 0.02 -1.13 1.64; O3 -0.04 0.63 2.56; H4 -0.13 1.64 2.40; Rh(s) 0.02 -1.91 -0.17; Rh(s) -1.32 0.45 -0.11; Rh(s) 1.36 0.46 -0.09; O(l) -0.11 3.14 1.89; H(l) 1.35 -2.20 3.11"}, "notes": ["Some of the clean face's values are from a cell of another width."], "run_times": ["a search for a fragment's layers with the learned potential PET-MAD (226 atoms): 5,466 s on 16 vCPUs (AMD EPYC).", "anneals by molecular dynamics, and relaxations with a learned potential, and not DFT (128 atoms): 128 s on one shared H100.", "relaxations with a learned potential, and not DFT, 2 runs (128 to 132 atoms): 2 s each on one shared H100.", "rev-vdW-DF2 relaxation of a slab in our DFT code, 8 runs (128 to 132 atoms): 183 to 1,457 s each on 16 vCPUs (AMD EPYC, Intel Xeon).", "rev-vdW-DF2 single point on a slab in our DFT code, with a search for lower electronic states, 4 runs (128 to 132 atoms): 55 to 1,733 s each on 16 vCPUs (AMD EPYC, Intel Xeon).", "a search for a fragment's poses with the learned potential PET-MAD (104 atoms): 295 s on 16 vCPUs (AMD EPYC).", "a search for a fragment's poses among spectators with the learned potential PET-MAD (132 atoms): 577 s on 16 vCPUs (AMD EPYC).", "r²SCAN+rVV10 single point on a slab in our DFT code, with a search for lower electronic states, 2 runs (128 to 132 atoms): 396 to 434 s each on 16 vCPUs (AMD EPYC).", "optB88-vdW single point on a slab in our DFT code, with a search for lower electronic states, 2 runs (128 to 132 atoms): 114 to 306 s each on 16 vCPUs (AMD EPYC, Intel Xeon).", "RPBE single point on a slab in our DFT code, with a search for lower electronic states, 2 runs (128 to 132 atoms): 96 to 108 s each on 16 vCPUs (AMD EPYC).", "rev-vdW-DF2 force constants of an adsorbate by finite differences in our DFT code (132 atoms): 3,291 s on 16 vCPUs (Intel Xeon)."]}